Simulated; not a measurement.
{"material": "monolayer HfS₂ on 1T-TaS₂", "family": "contacts to monolayer semiconductors", "design": {"channel": "HfS2", "contact": "1T-TaS2", "face": null}, "system": "monolayer HfS₂ on 1T-TaS₂", "channel": "HfS₂", "contact": "1T-TaS₂", "contact_structure": "1T", "contact_face": "(0001)", "method": "One unstrained sheet on a slab of the contact, relaxed in r²SCAN+rVV10 by our DFT code, with 0.1 eV of Gaussian smearing, from a structure that the learned potential PET-MAD had chosen and relaxed. The free sheet's HSE06 band edges, with spin–orbit shifts from r²SCAN in VASP, are placed by the electrostatic potential at the sheet's innermost atoms. The values are the cells' weighted mean.", "check_against_measurements": {"summary": "Against published spectra of 18 monolayers on clean conductors (such as those of Bruix et al.), hole barriers were 0.20 eV off (root mean square, and 0.64 at worst), and the change from one channel to another 0.13 eV off, while three monolayer transistors' electron barriers (Xing et al. and Liu et al.) were 0.16 to 0.63 eV under the calculated ones. The change from one contact to another is much less sure: in those spectra it was 0.23 eV off, no better than predicting no change (0.20), and in devices, mostly of thicker flakes that were calculated as one sheet, it was 0.34 eV off against 0.42, a gain that rests on one laboratory's series, with only 5 of 14 large calculated changes measured at half their size or more. One more measured contact gave no result, as its relaxation didn't settle. A later comparison, with one spectrum each of MoSSe, WSSe, PtTe₂, phosphorene, arsenene and PbI₂ (such as that of Sakano et al.), was worse: their hole barriers were 0.38 eV off (0.73 for phosphorene), and a change of channel 0.41 eV, against 0.73 for predicting none. Beyond those, only the dichalcogenides of Mo and W, PtSe₂, InSe and GaSe were compared. The other properties, the metallic compounds and most of the other contacts weren't.", "properties": {"electron barrier": {"bar": "missed, with an error of 0.23 eV in a change of contact in spectra, against 0.20 for predicting no change, though it met the bar in devices and, over all the spectra, for a change of channel", "least_change_taken_as_resolved": "0.45 eV"}, "hole barrier": {"bar": "missed, with an error of 0.23 eV in a change of contact in spectra, against 0.20 for predicting no change, though it met the bar in devices and, over all the spectra, for a change of channel", "least_change_taken_as_resolved": "0.45 eV"}}, "failed": {"a barrier's change between two contacts, against spectra": "an error in a change of 0.23 eV, against a bar of 0.40 and 0.20 for predicting no change, though it beat that against devices"}}, "limits": "This is an ideal, clean and static contact to an undoped sheet, unlike a metal that is evaporated straight onto one. The free sheet's edges are moved rigidly, which leaves out the contact's screening of the gap and the mixing of their states. Barriers read from transistors can be far lower. Only pure Fe, Co and Ni have spin, and no charge density wave is looked for, though a contact's free top layer can relax into one. The sheet can shift one thin slab's work function by up to about 0.3 eV.", "definitions": "The electron barrier is the sheet's conduction edge less the Fermi level, and the hole barrier the Fermi level less its valence edge. The spacing is between the two facing planes of atoms. The work of separation parts the two without letting either relax.", "free_sheet": {"structure": "1T", "lattice_A": [3.633, 3.633], "ionisation_energy_eV": 6.946, "electron_affinity_eV": 4.893}, "values": {"electron_barrier_eV": 0.394, "hole_barrier_eV": 1.659, "work_function_of_slab_underside_eV": 5.2, "vacuum_level_change_on_adding_sheet_eV": 0.079, "rigid_work_of_separation_J_per_m2": 0.259, "spacing_between_outer_planes_A": 3.253}, "cells": [{"contact_thickness": "2 layers", "contact_strains": [-0.0094, -0.0094], "area_A2": 182.91, "weight": 0.798, "values": {"electron_barrier_eV": 0.376, "hole_barrier_eV": 1.677, "work_function_of_slab_underside_eV": 5.19, "vacuum_level_change_on_adding_sheet_eV": 0.071, "rigid_work_of_separation_J_per_m2": 0.262, "spacing_between_outer_planes_A": 3.254}, "largest_force_eV_per_A": 0.03, "structure_from_learned_potential": {"cell_A": [[14.533, 0.0, 0.0], [-7.266, 12.586, 0.0], [0.0, 0.0, 29.518]], "symbols": ["Hf", "S", "S", "Hf", "S", "S", "Hf", "S", "S", "Hf", "S", "S", "Hf", "S", "S", "Hf", "S", "S", "Hf", "S", "S", "Hf", "S", "S", "Hf", "S", "S", "Hf", "S", "S", "Hf", "S", "S", "Hf", "S", "S", "Hf", "S", "S", "Hf", "S", "S", "Hf", "S", "S", "Hf", "S", "S", "S", "S", "S", "S", "S", "S", "S", "S", "S", "S", "S", "S", "S", "S", "S", "S", "S", "S", "S", "Ta", "Ta", "Ta", "Ta", "Ta", "Ta", "Ta", "Ta", "Ta", "Ta", "Ta", "Ta", "Ta", "Ta", "Ta", "Ta", "Ta", "Ta", "Ta", "S", "S", "S", "S", "S", "S", "S", "S", "S", "S", "S", "S", "S", "S", "S", "S", "S", "S", "S", "S", "S", "S", "S", "S", "S", "S", "S", "S", "S", "S", "S", "S", "S", "S", "S", "S", "S", "S", "Ta", "Ta", "Ta", "Ta", "Ta", "Ta", "Ta", "Ta", "Ta", "Ta", "Ta", "Ta", "Ta", "Ta", "Ta", "Ta", "Ta", "Ta", "Ta", "S", "S", "S", "S", "S", "S", "S", "S", "S", "S", "S", "S", "S", "S", "S", "S", "S", "S", "S"], "positions_A": [[7.324, 3.412, 21.055], [7.33, 5.508, 22.496], [9.139, 4.462, 19.61], [5.507, 6.56, 21.078], [5.507, 8.657, 22.514], [7.317, 7.612, 19.629], [3.689, 9.705, 21.081], [3.687, 11.809, 22.507], [5.512, 10.753, 19.643], [1.869, 12.852, 21.073], [1.872, 14.958, 22.493], [3.685, 13.894, 19.636], [10.954, 3.414, 21.055], [10.948, 5.506, 22.497], [12.782, 4.465, 19.631], [9.137, 6.556, 21.057], [9.139, 8.648, 22.505], [10.966, 7.608, 19.642], [7.322, 9.703, 21.084], [7.321, 11.807, 22.51], [9.135, 10.752, 19.644], [5.505, 12.852, 21.075], [5.495, 14.954, 22.504], [7.324, 13.908, 19.642], [14.587, 3.412, 21.087], [14.587, 5.512, 22.518], [16.402, 4.456, 19.649], [12.772, 6.556, 21.081], [12.77, 8.657, 22.513], [14.593, 7.611, 19.648], [10.954, 9.705, 21.078], [10.954, 11.804, 22.513], [12.771, 10.76, 19.646], [9.138, 12.851, 21.08], [9.14, 14.949, 22.515], [10.961, 13.899, 19.647], [18.222, 3.411, 21.083], [18.226, 5.512, 22.514], [20.031, 4.469, 19.64], [16.405, 6.557, 21.085], [16.406, 8.659, 22.516], [18.217, 7.609, 19.645], [14.587, 9.704, 21.084], [14.592, 11.808, 22.514], [16.406, 10.746, 19.644], [12.773, 12.852, 21.086], [12.783, 14.957, 22.506], [14.586, 13.893, 19.627], [-4.201, 11.295, 16.34], [-3.777, 7.963, 16.234], [-1.153, 9.896, 16.298], [1.502, 11.892, 16.32], [-0.722, 6.619, 16.326], [1.914, 8.615, 16.352], [4.557, 10.63, 16.289], [-0.343, 3.327, 16.258], [2.337, 5.319, 16.298], [4.959, 7.332, 16.324], [7.622, 9.304, 16.254], [0.033, -0.02, 16.34], [2.645, 1.975, 16.341], [5.321, 4.009, 16.236], [8.024, 6.002, 16.217], [5.727, 0.626, 16.257], [8.386, 2.625, 16.217], [11.128, 4.627, 16.215], [11.466, 1.281, 16.234], [-3.081, 9.878, 14.756], [-2.49, 6.431, 14.732], [0.074, 8.373, 14.751], [2.614, 10.326, 14.745], [0.511, 5.187, 14.744], [3.038, 7.149, 14.751], [5.583, 9.118, 14.739], [0.781, 1.695, 14.739], [3.305, 3.656, 14.761], [6.0, 5.888, 14.735], [8.864, 7.909, 14.779], [-6.064, 11.1, 14.738], [3.743, 0.464, 14.741], [6.314, 2.397, 14.78], [9.176, 4.418, 14.772], [-0.364, 11.542, 14.743], [9.497, 0.933, 14.731], [12.364, 2.951, 14.78], [5.513, 12.311, 14.756], [-2.284, 11.52, 13.198], [-1.906, 8.202, 13.246], [0.759, 10.133, 13.153], [3.467, 12.13, 13.245], [1.177, 6.865, 13.155], [3.801, 8.853, 13.153], [6.526, 10.797, 13.198], [1.495, 3.533, 13.199], [4.179, 5.511, 13.251], [6.903, 7.55, 13.268], [-4.944, 9.526, 13.176], [1.913, 0.226, 13.14], [4.548, 2.22, 13.181], [7.237, 4.209, 13.309], [9.97, 6.202, 13.31], [7.605, 0.88, 13.267], [10.331, 2.844, 13.309], [-1.499, 4.827, 13.264], [13.398, 1.516, 13.174], [-4.207, 11.261, 10.06], [-3.824, 7.949, 10.06], [-1.147, 9.936, 10.06], [1.53, 11.924, 10.06], [-0.765, 6.624, 10.06], [1.912, 8.611, 10.06], [4.589, 10.599, 10.06], [-0.382, 3.312, 10.06], [2.295, 5.299, 10.06], [4.972, 7.287, 10.06], [7.649, 9.274, 10.06], [0.0, 0.0, 10.06], [2.677, 1.987, 10.06], [5.354, 3.974, 10.06], [8.031, 5.962, 10.06], [5.737, 0.662, 10.06], [8.414, 2.65, 10.06], [11.091, 4.637, 10.06], [11.473, 1.325, 10.06], [-3.06, 9.715, 8.535], [-2.677, 6.403, 8.535], [0.0, 8.391, 8.535], [2.677, 10.378, 8.535], [0.382, 5.078, 8.535], [3.06, 7.066, 8.535], [5.737, 9.053, 8.535], [0.765, 1.766, 8.535], [3.442, 3.754, 8.535], [6.119, 5.741, 8.535], [8.796, 7.728, 8.535], [-6.119, 11.04, 8.535], [3.824, 0.442, 8.535], [6.502, 2.429, 8.535], [9.179, 4.416, 8.535], [-0.382, 11.703, 8.535], [9.561, 1.104, 8.535], [12.238, 3.091, 8.535], [5.354, 12.365, 8.535], [-2.295, 11.482, 7.0], [-1.912, 8.17, 7.0], [0.765, 10.157, 7.0], [3.442, 12.144, 7.0], [1.147, 6.845, 7.0], [3.824, 8.832, 7.0], [6.502, 10.82, 7.0], [1.53, 3.533, 7.0], [4.207, 5.52, 7.0], [6.884, 7.507, 7.0], [-4.972, 9.495, 7.0], [1.912, 0.221, 7.0], [4.589, 2.208, 7.0], [7.266, 4.195, 7.0], [9.944, 6.182, 7.0], [7.649, 0.883, 7.0], [10.326, 2.87, 7.0], [-1.53, 4.858, 7.0], [13.386, 1.546, 7.0]]}, "structure_after_dft": {"cell_A": [[14.533, 0.0, 0.0], [-7.266, 12.586, 0.0], [0.0, 0.0, 29.518]], "symbols": ["Hf", "S", "S", "Hf", "S", "S", "Hf", "S", "S", "Hf", "S", "S", "Hf", "S", "S", "Hf", "S", "S", "Hf", "S", "S", "Hf", "S", "S", "Hf", "S", "S", "Hf", "S", "S", "Hf", "S", "S", "Hf", "S", "S", "Hf", "S", "S", "Hf", "S", "S", "Hf", "S", "S", "Hf", "S", "S", "S", "S", "S", "S", "S", "S", "S", "S", "S", "S", "S", "S", "S", "S", "S", "S", "S", "S", "S", "Ta", "Ta", "Ta", "Ta", "Ta", "Ta", "Ta", "Ta", "Ta", "Ta", "Ta", "Ta", "Ta", "Ta", "Ta", "Ta", "Ta", "Ta", "Ta", "S", "S", "S", "S", "S", "S", "S", "S", "S", "S", "S", "S", "S", "S", "S", "S", "S", "S", "S", "S", "S", "S", "S", "S", "S", "S", "S", "S", "S", "S", "S", "S", "S", "S", "S", "S", "S", "S", "Ta", "Ta", "Ta", "Ta", "Ta", "Ta", "Ta", "Ta", "Ta", "Ta", "Ta", "Ta", "Ta", "Ta", "Ta", "Ta", "Ta", "Ta", "Ta", "S", "S", "S", "S", "S", "S", "S", "S", "S", "S", "S", "S", "S", "S", "S", "S", "S", "S", "S"], "positions_A": [[7.326, 3.413, 20.913], [7.331, 5.508, 22.356], [9.14, 4.462, 19.468], [5.507, 6.562, 20.932], [5.508, 8.653, 22.374], [7.317, 7.613, 19.484], [3.69, 9.706, 20.939], [3.689, 11.806, 22.371], [5.514, 10.757, 19.505], [1.873, 12.852, 20.932], [1.873, 14.958, 22.355], [3.689, 13.894, 19.498], [10.957, 3.415, 20.913], [10.952, 5.506, 22.355], [12.782, 4.465, 19.484], [9.139, 6.559, 20.914], [9.139, 8.647, 22.367], [10.964, 7.612, 19.5], [7.324, 9.706, 20.941], [7.324, 11.806, 22.377], [9.135, 10.755, 19.503], [5.509, 12.853, 20.938], [5.499, 14.957, 22.366], [7.326, 13.906, 19.502], [14.59, 3.414, 20.941], [14.587, 5.513, 22.373], [16.406, 4.456, 19.504], [12.775, 6.559, 20.932], [12.774, 8.655, 22.372], [14.595, 7.615, 19.499], [10.957, 9.708, 20.94], [10.956, 11.804, 22.377], [12.769, 10.76, 19.504], [9.14, 12.853, 20.94], [9.141, 14.95, 22.377], [10.961, 13.897, 19.504], [18.222, 3.412, 20.94], [18.225, 5.512, 22.372], [20.033, 4.468, 19.498], [16.407, 6.56, 20.937], [16.407, 8.657, 22.376], [18.217, 7.61, 19.499], [14.591, 9.706, 20.938], [14.594, 11.806, 22.374], [16.41, 10.747, 19.5], [12.774, 12.853, 20.942], [12.784, 14.955, 22.367], [14.589, 13.893, 19.484], [-4.214, 11.279, 16.326], [-3.814, 7.967, 16.186], [-1.149, 9.889, 16.256], [1.505, 11.885, 16.265], [-0.712, 6.624, 16.263], [1.913, 8.615, 16.393], [4.55, 10.633, 16.254], [-0.313, 3.313, 16.219], [2.344, 5.321, 16.254], [4.949, 7.334, 16.263], [7.618, 9.338, 16.22], [0.021, 0.002, 16.329], [2.668, 1.972, 16.323], [5.339, 3.976, 16.187], [8.012, 5.994, 16.154], [5.702, 0.608, 16.22], [8.399, 2.62, 16.154], [11.129, 4.642, 16.154], [11.483, 1.314, 16.188], [-3.076, 9.876, 14.728], [-2.503, 6.495, 14.69], [0.141, 8.415, 14.72], [2.627, 10.253, 14.72], [0.505, 5.154, 14.694], [2.969, 7.178, 14.72], [5.614, 9.126, 14.696], [0.85, 1.671, 14.7], [3.32, 3.656, 14.726], [5.955, 5.845, 14.691], [8.798, 7.921, 14.724], [-6.078, 11.17, 14.702], [3.7, 0.414, 14.7], [6.338, 2.335, 14.721], [9.182, 4.417, 14.705], [-0.374, 11.568, 14.694], [9.554, 0.912, 14.69], [12.404, 2.996, 14.722], [5.503, 12.315, 14.728], [-2.29, 11.527, 13.151], [-1.876, 8.234, 13.21], [0.775, 10.15, 13.105], [3.48, 12.088, 13.208], [1.152, 6.859, 13.104], [3.815, 8.833, 13.107], [6.539, 10.8, 13.155], [1.493, 3.515, 13.153], [4.138, 5.522, 13.209], [6.878, 7.526, 13.214], [-4.952, 9.543, 13.156], [1.914, 0.223, 13.047], [4.543, 2.201, 13.152], [7.231, 4.198, 13.262], [9.962, 6.218, 13.263], [7.64, 0.873, 13.209], [10.346, 2.842, 13.261], [-1.511, 4.859, 13.211], [13.418, 1.512, 13.149], [-4.207, 11.261, 10.232], [-3.824, 7.949, 10.232], [-1.147, 9.936, 10.232], [1.53, 11.924, 10.232], [-0.765, 6.624, 10.232], [1.912, 8.611, 10.232], [4.589, 10.599, 10.232], [-0.382, 3.312, 10.232], [2.295, 5.299, 10.232], [4.972, 7.287, 10.232], [7.649, 9.274, 10.232], [0.0, 0.0, 10.232], [2.677, 1.987, 10.232], [5.354, 3.974, 10.232], [8.031, 5.962, 10.232], [5.737, 0.662, 10.232], [8.414, 2.65, 10.232], [11.091, 4.637, 10.232], [11.473, 1.325, 10.232], [-3.06, 9.715, 8.702], [-2.677, 6.403, 8.702], [0.0, 8.391, 8.702], [2.677, 10.378, 8.702], [0.382, 5.078, 8.702], [3.06, 7.066, 8.702], [5.737, 9.053, 8.702], [0.765, 1.766, 8.702], [3.442, 3.754, 8.702], [6.119, 5.741, 8.702], [8.796, 7.728, 8.702], [-6.119, 11.04, 8.702], [3.824, 0.442, 8.702], [6.502, 2.429, 8.702], [9.179, 4.416, 8.702], [-0.382, 11.703, 8.702], [9.561, 1.104, 8.702], [12.238, 3.091, 8.702], [5.354, 12.365, 8.702], [-2.295, 11.482, 7.166], [-1.912, 8.17, 7.166], [0.765, 10.157, 7.166], [3.442, 12.144, 7.166], [1.147, 6.845, 7.166], [3.824, 8.832, 7.166], [6.502, 10.82, 7.166], [1.53, 3.533, 7.166], [4.207, 5.52, 7.166], [6.884, 7.507, 7.166], [-4.972, 9.495, 7.166], [1.912, 0.221, 7.166], [4.589, 2.208, 7.166], [7.266, 4.195, 7.166], [9.944, 6.182, 7.166], [7.649, 0.883, 7.166], [10.326, 2.87, 7.166], [-1.53, 4.858, 7.166], [13.386, 1.546, 7.166]]}}, {"contact_thickness": "2 layers", "contact_strains": [0.0372, 0.0372], "area_A2": 137.18, "weight": 0.202, "values": {"electron_barrier_eV": 0.465, "hole_barrier_eV": 1.589, "work_function_of_slab_underside_eV": 5.241, "vacuum_level_change_on_adding_sheet_eV": 0.112, "rigid_work_of_separation_J_per_m2": 0.25, "spacing_between_outer_planes_A": 3.249}, "largest_force_eV_per_A": 0.036, "structure_from_learned_potential": {"cell_A": [[0.0, 12.586, 0.0], [-10.9, -6.293, 0.0], [0.0, 0.0, 29.282]], "symbols": ["Hf", "S", "S", "Hf", "S", "S", "Hf", "S", "S", "Hf", "S", "S", "Hf", "S", "S", "Hf", "S", "S", "Hf", "S", "S", "Hf", "S", "S", "Hf", "S", "S", "Hf", "S", "S", "Hf", "S", "S", "Hf", "S", "S", "S", "S", "S", "S", "S", "S", "S", "S", "S", "S", "S", "S", "S", "Ta", "Ta", "Ta", "Ta", "Ta", "Ta", "Ta", "Ta", "Ta", "Ta", "Ta", "Ta", "Ta", "S", "S", "S", "S", "S", "S", "S", "S", "S", "S", "S", "S", "S", "S", "S", "S", "S", "S", "S", "S", "S", "S", "S", "S", "S", "S", "Ta", "Ta", "Ta", "Ta", "Ta", "Ta", "Ta", "Ta", "Ta", "Ta", "Ta", "Ta", "Ta", "S", "S", "S", "S", "S", "S", "S", "S", "S", "S", "S", "S", "S"], "positions_A": [[-9.364, 6.761, 20.833], [-9.368, 8.856, 22.27], [-7.542, 7.81, 19.397], [-5.726, 6.758, 20.827], [-5.722, 8.854, 22.267], [-3.909, 7.815, 19.389], [-7.547, 9.902, 20.849], [-7.553, 12.003, 22.282], [-5.735, 10.961, 19.421], [-9.372, 13.049, 20.848], [-9.371, 15.158, 22.269], [-7.556, 14.094, 19.418], [-3.909, 9.909, 20.831], [-3.907, 12.007, 22.271], [-2.096, 10.965, 19.39], [-5.735, 13.055, 20.858], [-5.731, 15.164, 22.271], [-3.928, 14.101, 19.404], [-7.552, 16.2, 20.837], [-7.545, 18.302, 22.263], [-5.736, 17.244, 19.386], [-0.285, 9.907, 20.827], [-0.282, 12.008, 22.261], [1.536, 10.958, 19.392], [-2.099, 13.058, 20.83], [-2.102, 15.157, 22.263], [-0.279, 14.11, 19.392], [-3.917, 16.203, 20.825], [-3.911, 18.301, 22.258], [-2.097, 17.248, 19.383], [-0.284, 16.201, 20.833], [-0.292, 18.298, 22.268], [1.541, 17.245, 19.405], [-2.097, 19.346, 20.818], [-2.095, 21.444, 22.259], [-0.275, 20.392, 19.39], [0.022, -0.029, 16.222], [-0.773, 3.358, 16.034], [-3.351, 1.004, 15.974], [-5.948, -1.535, 16.041], [-8.466, -3.882, 16.139], [-1.674, 6.811, 15.94], [-4.168, 4.296, 15.991], [-6.781, 1.919, 16.155], [-9.226, -0.381, 16.064], [-2.551, 10.208, 15.931], [-5.159, 7.674, 16.034], [-7.582, 5.316, 16.13], [-10.022, 2.974, 16.204], [-1.148, 1.258, 14.567], [-1.995, 4.764, 14.536], [-5.011, 2.347, 14.612], [-7.18, 0.042, 14.608], [-9.596, -2.296, 14.658], [-3.312, 8.3, 14.7], [-5.717, 5.5, 14.642], [-8.106, 3.395, 14.614], [-10.486, 1.278, 14.59], [-4.17, -0.771, 14.642], [-6.708, -3.491, 14.553], [-9.031, 6.747, 14.617], [-0.282, 10.726, 14.611], [-1.953, -0.523, 13.239], [-2.754, 2.871, 13.271], [-5.342, 0.524, 12.995], [-7.799, -1.904, 13.079], [-10.277, -4.281, 13.156], [-3.643, 6.267, 13.281], [-6.18, 3.812, 13.025], [-8.623, 1.473, 13.099], [-0.181, 5.421, 13.165], [-4.556, 9.704, 13.201], [-6.993, 7.169, 13.162], [-9.414, 4.867, 13.062], [-1.129, 8.782, 13.233], [0.0, 0.0, 9.908], [-0.838, 3.388, 9.908], [-3.354, 0.968, 9.908], [-5.869, -1.452, 9.908], [-8.384, -3.873, 9.908], [-1.677, 6.777, 9.908], [-4.192, 4.357, 9.908], [-6.708, 1.936, 9.908], [-9.223, -0.484, 9.908], [-2.515, 10.166, 9.908], [-5.031, 7.745, 9.908], [-7.546, 5.325, 9.908], [-10.061, 2.904, 9.908], [-1.397, 1.452, 8.455], [-2.236, 4.841, 8.455], [-4.751, 2.42, 8.455], [-7.266, 0.0, 8.455], [-9.782, -2.42, 8.455], [-3.074, 8.229, 8.455], [-5.59, 5.809, 8.455], [-8.105, 3.388, 8.455], [-10.62, 0.968, 8.455], [-3.913, -0.968, 8.455], [-6.428, -3.388, 8.455], [-8.943, 6.777, 8.455], [-0.559, 10.65, 8.455], [-1.956, -0.484, 7.0], [-2.795, 2.904, 7.0], [-5.31, 0.484, 7.0], [-7.825, -1.936, 7.0], [-10.341, -4.357, 7.0], [-3.633, 6.293, 7.0], [-6.149, 3.873, 7.0], [-8.664, 1.452, 7.0], [-0.28, 5.325, 7.0], [-4.472, 9.682, 7.0], [-6.987, 7.261, 7.0], [-9.502, 4.841, 7.0], [-1.118, 8.713, 7.0]]}, "structure_after_dft": {"cell_A": [[0.0, 12.586, 0.0], [-10.9, -6.293, 0.0], [0.0, 0.0, 29.282]], "symbols": ["Hf", "S", "S", "Hf", "S", "S", "Hf", "S", "S", "Hf", "S", "S", "Hf", "S", "S", "Hf", "S", "S", "Hf", "S", "S", "Hf", "S", "S", "Hf", "S", "S", "Hf", "S", "S", "Hf", "S", "S", "Hf", "S", "S", "S", "S", "S", "S", "S", "S", "S", "S", "S", "S", "S", "S", "S", "Ta", "Ta", "Ta", "Ta", "Ta", "Ta", "Ta", "Ta", "Ta", "Ta", "Ta", "Ta", "Ta", "S", "S", "S", "S", "S", "S", "S", "S", "S", "S", "S", "S", "S", "S", "S", "S", "S", "S", "S", "S", "S", "S", "S", "S", "S", "S", "Ta", "Ta", "Ta", "Ta", "Ta", "Ta", "Ta", "Ta", "Ta", "Ta", "Ta", "Ta", "Ta", "S", "S", "S", "S", "S", "S", "S", "S", "S", "S", "S", "S", "S"], "positions_A": [[-9.398, 6.591, 20.678], [-9.407, 8.681, 22.125], [-7.579, 7.642, 19.244], [-5.763, 6.586, 20.674], [-5.761, 8.674, 22.128], [-3.944, 7.648, 19.245], [-7.582, 9.732, 20.705], [-7.593, 11.827, 22.145], [-5.765, 10.787, 19.284], [-9.405, 12.883, 20.699], [-9.406, 14.986, 22.126], [-7.585, 13.919, 19.277], [-3.944, 9.735, 20.7], [-3.939, 11.834, 22.139], [-2.135, 10.792, 19.251], [-5.769, 12.884, 20.726], [-5.765, 14.995, 22.133], [-3.968, 13.924, 19.261], [-7.586, 16.031, 20.692], [-7.581, 18.132, 22.119], [-5.775, 17.073, 19.238], [-0.317, 9.74, 20.676], [-0.312, 11.836, 22.117], [1.504, 10.788, 19.244], [-2.132, 12.886, 20.687], [-2.136, 14.987, 22.117], [-0.319, 13.936, 19.244], [-3.95, 16.031, 20.674], [-3.947, 18.128, 22.11], [-2.134, 17.077, 19.234], [-0.317, 16.031, 20.68], [-0.326, 18.124, 22.122], [1.508, 17.072, 19.257], [-2.131, 19.176, 20.668], [-2.123, 21.267, 22.119], [-0.306, 20.224, 19.241], [0.024, -0.064, 16.067], [-0.756, 3.351, 16.008], [-3.331, 0.988, 15.894], [-5.946, -1.433, 16.006], [-8.436, -3.867, 15.994], [-1.707, 6.819, 15.873], [-4.21, 4.361, 15.913], [-6.739, 2.0, 16.132], [-9.2, -0.346, 16.052], [-2.588, 10.168, 15.828], [-5.183, 7.726, 15.998], [-7.606, 5.296, 16.161], [-10.039, 2.964, 16.118], [-1.202, 1.239, 14.47], [-2.088, 4.659, 14.591], [-4.986, 2.352, 14.557], [-7.199, 0.186, 14.544], [-9.553, -2.196, 14.596], [-3.37, 8.149, 14.531], [-5.855, 5.676, 14.541], [-8.066, 3.44, 14.564], [-10.506, 1.238, 14.527], [-4.162, -0.844, 14.533], [-6.561, -3.333, 14.498], [-8.843, 6.657, 14.561], [-0.44, 10.605, 14.539], [-1.966, -0.524, 13.09], [-2.753, 2.876, 13.158], [-5.305, 0.543, 12.936], [-7.778, -1.814, 13.026], [-10.266, -4.31, 13.155], [-3.691, 6.241, 13.149], [-6.189, 3.854, 12.991], [-8.642, 1.527, 13.022], [-0.239, 5.379, 13.162], [-4.518, 9.723, 13.067], [-6.999, 7.278, 13.056], [-9.497, 4.85, 13.043], [-1.163, 8.71, 13.112], [0.0, 0.0, 10.131], [-0.838, 3.388, 10.131], [-3.354, 0.968, 10.131], [-5.869, -1.452, 10.131], [-8.384, -3.873, 10.131], [-1.677, 6.777, 10.131], [-4.192, 4.357, 10.131], [-6.708, 1.936, 10.131], [-9.223, -0.484, 10.131], [-2.515, 10.166, 10.131], [-5.031, 7.745, 10.131], [-7.546, 5.325, 10.131], [-10.061, 2.904, 10.131], [-1.397, 1.452, 8.668], [-2.236, 4.841, 8.668], [-4.751, 2.42, 8.668], [-7.266, 0.0, 8.668], [-9.782, -2.42, 8.668], [-3.074, 8.229, 8.668], [-5.59, 5.809, 8.668], [-8.105, 3.388, 8.668], [-10.62, 0.968, 8.668], [-3.913, -0.968, 8.668], [-6.428, -3.388, 8.668], [-8.943, 6.777, 8.668], [-0.559, 10.65, 8.668], [-1.956, -0.484, 7.2], [-2.795, 2.904, 7.2], [-5.31, 0.484, 7.2], [-7.825, -1.936, 7.2], [-10.341, -4.357, 7.2], [-3.633, 6.293, 7.2], [-6.149, 3.873, 7.2], [-8.664, 1.452, 7.2], [-0.28, 5.325, 7.2], [-4.472, 9.682, 7.2], [-6.987, 7.261, 7.2], [-9.502, 4.841, 7.2], [-1.118, 8.713, 7.2]]}}], "notes_on_the_results": {"notes": ["in the first cell, the contact's top layer has distorted, by up to 0.20 Å, as in a charge density wave that fits this cell or by the sheet's pull, while the slab's bottom was held flat, so the barriers and the step in the vacuum level include any change that this makes in the contact", "in the second cell, the contact's top layer has distorted, by up to 0.33 Å, as in a charge density wave that fits this cell or by the sheet's pull, while the slab's bottom was held flat, so the barriers and the step in the vacuum level include any change that this makes in the contact"]}, "run_times": ["starting structure from the learned potential PET-MAD, 2 runs (114 to 162 atoms): 86 to 125 s each on 16 vCPUs (Intel Xeon).", "r²SCAN+rVV10 relaxation in our DFT code, 2 runs (114 to 162 atoms): 1,043 to 1,503 s each on 60 vCPUs (AMD EPYC).", "r²SCAN+rVV10 single point in our DFT code, 2 runs (114 to 162 atoms): 153 to 155 s each on 60 vCPUs (AMD EPYC).", "r²SCAN+rVV10 single points on the whole and its two parts in our DFT code, 2 runs (114 to 162 atoms): 185 to 342 s each on 60 vCPUs (AMD EPYC)."]}